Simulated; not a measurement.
{"formula": "La2Rh2PdSi3", "space_group": "Amm2", "property": "band gap", "method": {"name": "HSE06, without phonons or spin–orbit coupling", "program": "dft", "known_error": "In our tests HSE06 closed several narrow gaps, of up to 0.3 eV, and an optical one of 0.75 eV. A zero can also be false where the real crystal has a lower symmetry."}, "structure": {"cell": {"a": 4.178, "b": 4.18, "c": 17.513}, "sites": [["La", "2a", 0, 0, 0], ["La", "2b", 0.5, 0, 0.2065], ["Rh", "2a", 0, 0, 0.3544], ["Rh", "2b", 0.5, 0, 0.8545], ["Pd", "2a", 0, 0, 0.6421], ["Si", "2a", 0, 0, 0.7843], ["Si", "2b", 0.5, 0, 0.4248], ["Si", "2b", 0.5, 0, 0.5648]], "relaxed_in": "r²SCAN", "starting_structure": "a guess, made by putting other elements into another crystal's structure, and relaxing or resizing it with learned potentials"}, "values": {"band_gap_eV": 0.0}, "ground_state": {"method": "r²SCAN", "program": "dft", "energy_above_hull_meV_per_atom": 0, "band_gap_eV": 0.0, "magnetic_order": "none"}, "run_times": {"this_property": ["HSE06 single point with band energies (8 atoms, 100 k-points, bands at 10 k-points): 32 s on 16 vCPUs (AMD EPYC)."]}}